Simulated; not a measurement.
{"formula": "Gd2Ge2O7", "space_group": "P4_12_12", "property": "lattice thermal conductivity", "of": {"temperature_K": 300}, "method": {"name": "the phonons' Boltzmann equation with three-phonon, four-phonon and isotope scattering but none by spins, and wave-like tunnelling between branches, on forces from r²SCAN", "program": "The DFT code, phono3py 4.13 and FourPhonon 1.3, with our own scripts for the force constants", "known_error": "In our test of r²SCAN near 300 K on 44 crystals that are bonded in three dimensions, it lay typically 13% above single crystals' measured values and 50% above polycrystals', and one in ten was off by a factor of 2. None of those was a metal or a magnet, or held hydrogen."}, "notes": ["The crystal is taken as perfectly ordered, and any mixing of its elements on one kind of site, as in a solid solution, would usually lower the conductivity, and greatly if their masses differ widely.", "The conductivity is a mean over directions, for the perfect lattice as it is at 0 K, whether or not that survives to this temperature.", "The force constants were fitted to the forces in 36 randomly displaced supercells, with Born charges found by perturbation theory with PBEsol, on the crystal as relaxed in that.", "The forces are those of the antiferromagnetic state that was calculated, at 0 K. Heat that the spins carry is left out, and so is their scattering of phonons. That scattering would lower the lattice's part, above all where the spins are disordered. In our test at 300 K, MnF₂, MnO and MnTe, and NiO and Fe₂O₃ with a U, came out at 0.7 to 1.4 times their measured conductivities, but Cr₂O₃ at 3.4 times.", "The strongest bonds set the cubic forces' share, which says little of a loosely held atom.", "The carriers' medians are weighted by the heat that each mode carries, and that of the free path needn't be the product of the other two. These medians follow whichever modes still carry the heat, so more scattering can raise them.", "Branches are counted from the lowest at each wavevector.", "The phonons' mesh has 75 wavevectors, and a listed mode's share of the heat is that of all its equivalent wavevectors together. The modes nearest Γ also stand for the longer waves that the mesh misses, so their shares, and those of the lowest frequencies, depend on the mesh.", "Tunnelling between branches is in the conductivity, and is left out of the shares of the heat and of the medians.", "The grains' walls are taken to scatter every phonon. The values by axis within one grain have the bulk crystal's tunnelling.", "The heat capacity and the diffusivity too are the vibrations' alone.", "Wavevectors q are in the reciprocal axes of the conventional cell.", "The remaining notes are on the crystal's structure and ground state.", "The gap in r²SCAN is typically 20 to 30% too narrow, by our tests.", "r²SCAN can choose the wrong magnetic order, or give one to a crystal that really has none."], "caution": "Some of these results are doubtful; see the notes after them.", "structure": {"cell": {"a": 6.889, "c": 12.548}, "sites": [["Gd", "8b", 0.1227, 0.3501, 0.1152], ["Ge", "8b", 0.0985, 0.1549, 0.629], ["O", "4a", 0.8038, 0.8038, 0], ["O", "8b", 0.0276, 0.0756, 0.8752], ["O", "8b", 0.0607, 0.6615, 0.1777], ["O", "8b", 0.143, 0.3105, 0.2959]], "relaxed_in": "r²SCAN", "starting_structure": "a calculated one from the Open Quantum Materials Database"}, "values": {"conductivity_W_per_m_K": 3.4, "conductivity_by_axis_W_per_m_K": {"a": 3.2, "b": 3.2, "c": 3.6}, "isotopically_pure_conductivity_W_per_m_K": 3.4, "conductivity_in_100_nm_grains_W_per_m_K": 2.4, "conductivity_by_axis_within_one_100_nm_grain_W_per_m_K": {"a": 2.3, "b": 2.3, "c": 2.6}, "frequency_below_which_heat_is_carried_in_100_nm_grains_cm-1": {"50%": 60, "90%": 124}, "percent_of_heat_by_the_lowest_three_branches_in_100_nm_grains": 54, "lattice_thermal_diffusivity_mm2_per_s": 1.4, "isochoric_heat_capacity_MJ_per_m3_K": 2.32, "heat_carriers": {"median_free_path_nm": 32, "median_speed_km_per_s": 2.3, "median_lifetime_ps": 12, "percent_of_heat_capacity_that_carries_half_the_heat": 0.69}, "frequency_below_which_heat_is_carried_cm-1": {"50%": 53, "90%": 107}, "percent_of_heat_by_frequency_cm-1": {"0 to 40": 34, "40 to 60": 28, "60 to 80": 21, "80 to 100": 6, "100 to 120": 3, "120 to 140": 3, "140 to 160": 1, "over 160": 5}, "percent_of_heat_by_branch": {"1": 28, "2": 28, "3": 9, "4": 4, "5": 10, "6": 4, "7 to 132": 17}, "modes_that_carry_the_most_heat": [{"branch": 2, "at": "q = (1/5, 0, 0)", "equivalent_wavevectors": 4, "frequency_cm-1": 26, "speed_km_per_s": 2.6, "lifetime_ps": 75, "percent_of_heat": 12.3}, {"branch": 1, "at": "q = (1/5, 0, 1/3)", "equivalent_wavevectors": 8, "frequency_cm-1": 33, "speed_km_per_s": 2.3, "lifetime_ps": 32, "percent_of_heat": 7.3}, {"branch": 1, "at": "q = (1/5, 0, 0)", "equivalent_wavevectors": 4, "frequency_cm-1": 23, "speed_km_per_s": 2.3, "lifetime_ps": 39, "percent_of_heat": 5.2}, {"branch": 2, "at": "q = (1/5, 1/5, 1/3)", "equivalent_wavevectors": 8, "frequency_cm-1": 54, "speed_km_per_s": 3.3, "lifetime_ps": 12, "percent_of_heat": 5.0}, {"branch": 5, "at": "q = (0, 0, 1/3)", "equivalent_wavevectors": 2, "frequency_cm-1": 55, "speed_km_per_s": 5.6, "lifetime_ps": 12, "percent_of_heat": 4.2}, {"branch": 1, "at": "q = (1/5, 1/5, 1/3)", "equivalent_wavevectors": 8, "frequency_cm-1": 49, "speed_km_per_s": 2.8, "lifetime_ps": 14, "percent_of_heat": 4.0}, {"branch": 5, "at": "q = (1/5, 0, 1/3)", "equivalent_wavevectors": 8, "frequency_cm-1": 69, "speed_km_per_s": 3.7, "lifetime_ps": 6.8, "percent_of_heat": 3.9}, {"branch": 1, "at": "q = (0, 0, 1/3)", "equivalent_wavevectors": 2, "frequency_cm-1": 21, "speed_km_per_s": 2.4, "lifetime_ps": 57, "percent_of_heat": 3.8}], "heat_capacity_weighted_anharmonic_linewidth_percent_of_frequency": 2.1, "cubic_forces_at_classical_thermal_displacements_percent_of_harmonic": 15, "four_phonon_percent_of_heat_carrying_phonons_scattering": 9, "tunnelling_percent_of_conductivity": 14}, "ground_state": {"method": "r²SCAN", "program": "dft", "energy_above_hull_meV_per_atom": 0, "magnetic_order": "antiferromagnetic", "kind_of_order_is_decided_in_this_method": false}, "notes_on_the_results": {"notes": ["The conductivity would be 10% higher without four-phonon scattering, and unchanged in the relaxation-time approximation.", "Our own correction for the longest sound waves, which phono3py's mesh samples poorly, gives 19% of the conductivity.", "Tunnelling isn't calculated again for the mean values without four-phonon scattering, with one isotope of each element and in grains, but is held at 0.46 W/(m K).", "By the fitted force constants, the lowest optical mode at Γ is 51 cm⁻¹, moving the atoms mostly perpendicular to c, with 66% of its kinetic energy on Gd, 18% on Ge and 16% on O; and the lowest mode of the waves that double the cell, at Z, is 30 cm⁻¹, moving the atoms mostly perpendicular to c, with 58% of its kinetic energy on Gd, 24% on Ge and 18% on O. Under 40 cm⁻¹ the fit can be off by tens of cm⁻¹, and can hide a weak instability.", "A separate calculation of its harmonic spectrum, by frozen waves, found no imaginary mode at its own wavevectors.", "The remaining notes are on the crystal's structure and ground state.", "The magnetic order is undecided, since the lowest states are too close to rank with confidence."]}, "run_times": {"this_property": ["Drawing of randomly displaced supercells: 3 s on 4 vCPUs (AMD EPYC).", "r²SCAN single point, 40 runs (spin-polarised): from 35 s (132 atoms, 2 k-points) to 6.6 min (220 atoms, 6 k-points) on 16 vCPUs, summing to 68 min.", "PBEsol single point (44 atoms, 16 k-points, spin-polarised): 60 s on 4 vCPUs (AMD EPYC).", "PBEsol single point (44 atoms, 64 k-points, spin-polarised): 51 s on 16 vCPUs (AMD EPYC).", "PBEsol relaxation (44 atoms, 16 k-points, spin-polarised, 6 steps): 41 s on 16 vCPUs (AMD EPYC).", "PBEsol single point with band energies, 2 runs (44 atoms, 64 k-points, spin-polarised): 75 s (bands at 4 k-points) and 3.1 min (bands at 41 k-points) on 16 vCPUs (AMD EPYC).", "PBEsol DFPT permittivity and Born charges with their ground state (44 atoms, 16 k-points, 72-point k-mesh for the field's response in a reduced basis, spin-polarised): 18 min on 16 vCPUs (AMD EPYC).", "phono3py and FourPhonon, phonon Boltzmann transport with three-phonon scattering and randomly sampled four-phonon processes, after a fit of force constants to given forces (44 atoms, 75 three-phonon q-points): 5.9 min on 16 vCPUs (AMD EPYC).", "Together these used 26 vCPU-hours."]}}